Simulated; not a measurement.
{"formula": "Y4PtIn3", "space_group": "P4/mmm", "property": "magnetic ground state among collinear orders", "method": {"name": "r²SCAN", "program": "dft", "known_error": "On metals with no moment on V to Ni or in an f shell in our tests, it told rightly whether a magnet has a net moment or is an antiferromagnet in 4 of 7, gave moments to 7 of 18 that have no magnetic order, and made weak magnets' moments several times too large. Its competing phases and elements may have used any of our builds. Put on one zero, their energies agreed within 0.13 meV per atom in nine of ten, but about one magnetic run in fifty ended in another state."}, "notes": ["The moments are spins alone, and a site's is that within a sphere whose radius is about 0.4 of its atom's shortest bond.", "A label such as Y2 counts that element's sites, in the structure's order.", "The values leave out spin–orbit coupling."], "caution": "Some of these results are doubtful; see the notes after them.", "values": {"magnetic_order": "antiferromagnetic", "kind_of_order_is_decided_in_this_method": false, "net_moment_μB_per_formula_unit": 0.0, "site_moments_μB": {"Y2": [0.15, -0.15]}, "list_of_orders": [{"order": "spins opposed in all of the Y2–Y2 pairs at 4.28 Å and none at 11.93 Å", "energy_meV_per_magnetic_atom": -0.3}, {"order": "parallel spins", "energy_meV_per_magnetic_atom": 0}, {"order": "the ground state's order (spins opposed in all of the Y2–Y2 pairs at 4.28 Å and all at 11.93 Å)", "energy_meV_per_magnetic_atom": 0.2}, {"order": "no moments", "energy_meV_per_magnetic_atom": 6.5}]}, "structure": {"cell": {"a": 3.519, "c": 16.293}, "sites": [["Y", "2g", 0, 0, 0.1034], ["Y", "2g", 0, 0, 0.368], ["Pt", "1c", 0.5, 0.5, 0], ["In", "1d", 0.5, 0.5, 0.5], ["In", "2h", 0.5, 0.5, 0.2381]], "relaxed_in": "r²SCAN", "starting_structure": "a calculated one from the Alexandria database"}, "ground_state": {"method": "r²SCAN", "program": "dft", "energy_above_hull_meV_per_atom": 54}, "notes_on_the_results": {"notes": ["By their coarse meshes of k-points, the list's energies can be several meV off.", "The magnetic order is undecided, since the lowest states are too close to rank with confidence. The values are for one of them. Spins are parallel out to 3.52 Å, and opposed in all of the Y2–Y2 pairs at 4.30 Å and in none at 4.98 Å. The spins form alternating (001) layers, 4.3 to 12.0 Å apart. Only some starts reach its moments, and DFT often gives such a metal moments that the real one lacks, so this one's may not be real.", "This is the lowest state found from 13 collinear starts. The list's distances and energies, per magnetic atom, are from rougher runs with fewer k-points, on the structure relaxed from parallel spins. With the two compared states relaxed and with the full k-points, this state lies 1.3 meV per magnetic atom below parallel spins. The atoms that count as magnetic here are half of the Y."]}}